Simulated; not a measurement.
{"formula": "C10H12O14Y2", "space_group": "P-1", "property": "relaxed structure and formation energy", "method": {"name": "r²SCAN+rVV10", "program": "dft", "known_error": "On molecular and organic crystals with hydrogen in our tests, none with a Hubbard U, it put 14 formation energies 0.1 eV per atom below their measured enthalpies, and made volumes 5% too small, on average. Its competing phases and elements may have used any of our builds. Put on one zero, their energies agreed within 0.13 meV per atom in nine of ten, but about one magnetic run in fifty ended in another state."}, "notes": ["The hull is built from a list of measured and predicted phases of these elements, in the same method. Most of those were relaxed by a learned potential and then loosely by DFT, which in a few left the potential's cell as it was.", "In our tests the cohesive energies of 22 transition metals missed by 0.4 eV per atom on average, and a compound carries its elements' errors in proportion.", "The formation energy leaves out zero-point energy, which matters with so much hydrogen.", "An organic compound can lie far above the hull and still keep, since its bonds change only over high barriers.", "The groups are judged by their atoms' distances, and leave out bonds to metals.", "A label such as H1 counts that element's sites, in the structure's order.", "Our list of phases has no other structure of this formula, so none was compared.", "The gap in r²SCAN+rVV10 is typically 20 to 30% too narrow, by our tests."], "values": {"formation_energy_eV_per_atom": -1.275, "energy_above_hull_meV_per_atom": 83, "cohesive_energy_eV_per_atom": 5.32, "band_gap_eV": 4.12, "gap_is_direct": true, "least_direct_gap_eV": 4.12, "density_g_per_cm3": 2.45, "volume_Å3_per_atom": 9.52, "magnetic_order": "none", "covalent_groups_of_non_metals_per_formula_unit": {"C4H4O4": 2, "H2O": 2, "C2O4": 1}, "dimensions_of_bonding": 3, "is_polar": false, "nearest_neighbours_Å": {"H–O": 0.98, "H–C": 1.09, "C–O": 1.25, "Y–O": 2.22}, "neighbours": {"Y": "8 O at 2.22 to 2.47 Å [1 more O at 3.31 Å]", "H1, H3, H4 and H5": "1 C at 1.09 to 1.10 Å", "H2 and H6": "1 O at 0.98 Å, facing 1 O at 1.78 to 1.79 Å (O–H···O 168 to 170°)", "C1, C2 and C4": "2 O at 1.25 to 1.28 Å (118 to 127° apart) and 1 C at 1.49 to 1.54 Å", "C3 and C5": "2 H at 1.09 to 1.10 Å (104 to 107° apart) and 2 C at 1.49 to 1.52 Å (C–C–C 113 to 115°)", "O1, O2, O3, O5 and O6": "1 C at 1.25 to 1.26 Å and 1 Y at 2.22 to 2.44 Å", "O4": "1 C at 1.28 Å and 2 Y at 2.33 and 2.47 Å", "O7": "2 H at 0.98 Å (108° apart) and 1 Y at 2.37 Å"}, "shortest_distances_of_other_pairs_Å": {"Y–Y": 3.99}, "lowest_mixture_of_other_formulas": [{"formula": "H2O", "space_group": "R-3", "share_of_atoms": 0.434, "formation_energy_eV_per_atom": -1.067, "structure_is_from": "the Materials Project"}, {"formula": "C", "share_of_atoms": 0.197}, {"formula": "Y2(CO3)3", "space_group": "I2_13", "share_of_atoms": 0.184, "formation_energy_eV_per_atom": -2.463, "structure_is_by_analogy": true}, {"formula": "Y(CO3)(OH)", "space_group": "P2_12_12_1", "share_of_atoms": 0.184, "formation_energy_eV_per_atom": -2.391, "structure_is_by_analogy": true}], "energy_above_that_mixture_meV_per_atom": 83}, "measured": ["Measured at 295 K: a = 6.610 Å, b = 7.689 Å, c = 8.018 Å, α = 101.59°, β = 101.84° and γ = 101.49° (Li et al., Acta Crystallographica E, 2009; COD 2223141). The relaxed volume is 4.3% smaller. In the measured cell, the relaxed fractional coordinates put every atom but H within 0.24 Å of its measured place, and every H within 0.34 Å. A measured place of H is often rough, above all where it was found with X-rays, which hardly see H and put it too near the atom that it is bonded to.", "Measured: volume 9.95 Å³/atom (295 K, diffraction)."], "structure": {"cell": {"a": 6.579, "b": 7.424, "c": 7.952, "alpha": 100.81, "beta": 102.55, "gamma": 100.72}, "sites": [["Y", "2i", 0.0375, 0.1162, 0.2988], ["H", "2i", 0.2061, 0.4861, 0.0632], ["H", "2i", 0.3686, 0.147, 0.0945], ["H", "2i", 0.3563, 0.6356, 0.9636], ["H", "2i", 0.4235, 0.6942, 0.3668], ["H", "2i", 0.4455, 0.4473, 0.7462], ["H", "2i", 0.5154, 0.2186, 0.291], ["C", "2i", 0.1215, 0.5371, 0.5162], ["C", "2i", 0.1485, 0.759, 0.0946], ["C", "2i", 0.2999, 0.6301, 0.0822], ["C", "2i", 0.3394, 0.1603, 0.7321], ["C", "2i", 0.4823, 0.6734, 0.2484], ["O", "2i", 0.0516, 0.7956, 0.9539], ["O", "2i", 0.12, 0.8227, 0.2433], ["O", "2i", 0.2014, 0.7018, 0.6127], ["O", "2i", 0.2029, 0.0919, 0.5814], ["O", "2i", 0.2191, 0.4288, 0.446], ["O", "2i", 0.3143, 0.0873, 0.859], ["O", "2i", 0.3664, 0.1773, 0.2192]], "relaxed_in": "r²SCAN+rVV10", "before_relaxation": {"source": "a measured one from the Crystallography Open Database", "space_group": "P-1", "cell": {"a": 6.61, "b": 7.689, "c": 8.018, "alpha": 101.59, "beta": 101.84, "gamma": 101.49}, "sites": [["Y", "2i", 0.0361, 0.1223, 0.3063], ["H", "2i", 0.21, 0.5186, 0.0697], ["H", "2i", 0.3427, 0.1564, 0.1127], ["H", "2i", 0.3576, 0.6425, 0.9868], ["H", "2i", 0.4122, 0.72, 0.3536], ["H", "2i", 0.4729, 0.4156, 0.7384], ["H", "2i", 0.4949, 0.2307, 0.2811], ["C", "2i", 0.1217, 0.537, 0.5164], ["C", "2i", 0.1481, 0.7691, 0.0834], ["C", "2i", 0.2943, 0.6422, 0.0858], ["C", "2i", 0.3441, 0.1516, 0.729], ["C", "2i", 0.4727, 0.6915, 0.254], ["O", "2i", 0.0543, 0.7882, 0.9388], ["O", "2i", 0.1202, 0.8458, 0.2273], ["O", "2i", 0.1989, 0.7019, 0.6009], ["O", "2i", 0.2021, 0.0906, 0.5808], ["O", "2i", 0.22, 0.4275, 0.4565], ["O", "2i", 0.3197, 0.0797, 0.852], ["O", "2i", 0.3645, 0.1937, 0.2236]]}}, "notes_on_the_results": {"notes": ["DFT reaches this structure both by itself and after a learned potential has taken the relaxation's first steps. No distortion of lower symmetry was looked for, except any that an order of spins or orbitals brings, so the crystal may be unstable against one.", "Through its 8 O, Y shares an edge with 1 Y. That count leaves out C.", "The formation energy is relative to hcp Y (ferromagnetic in r²SCAN+rVV10, unlike the real metal; the moments lower that metal by about 40 meV per Y atom), H₂ molecules, graphite and O₂ molecules.", "No moments survive from a start with parallel spins.", "The band gap is direct, at the zone-boundary point k = (0.5, 0, 0). The conduction bands are as low at the zone-boundary point k = (0.5, −0.5, 0), to within 0.01 eV. Here k is in the reciprocal axes of the conventional cell."]}, "run_times": {"relaxation_and_ground_state": ["The learned potential PET-MAD, first guess at the structure, which DFT may not use (38 atoms): 19 s on 4 vCPUs (Intel Xeon).", "r²SCAN+rVV10 single point, 3 runs (38 atoms): from 10 s (36 k-points, spin-polarised) to 16 s (120 k-points) on 16 vCPUs (AMD EPYC), summing to 36 s.", "r²SCAN+rVV10 relaxation, 2 runs (38 atoms): 16 s (18 k-points, 9 steps) and 32 s (36 k-points, 12 steps) on 16 vCPUs (AMD EPYC).", "r²SCAN+rVV10 single point with band energies, 2 runs (38 atoms, 36 k-points): 12 s (bands at 29 k-points) and 18 s (bands at 140 k-points) on 16 vCPUs (AMD EPYC).", "Together these used 32 vCPU-minutes."]}}